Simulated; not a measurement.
{"formula": "Nb6Mo3Mn", "space_group": "P2_1/m", "property": "relaxed structure and formation energy", "method": {"name": "r²SCAN", "program": "dft", "known_error": "On magnetic metals in our tests, it missed measured formation enthalpies by 0.08 eV per atom and volumes by 2% on average. Its competing phases and elements may have used any of our builds. Put on one zero, their energies agreed within 0.13 meV per atom in nine of ten, but about one magnetic run in fifty ended in another state."}, "notes": ["A learned potential took the relaxation's first steps, and DFT finished it. No distortion of lower symmetry was looked for, except any that an order of spins or orbitals brings, so the crystal may be unstable against one.", "The hull is built from a list of measured and predicted phases of these elements, in the same method. Most of those were relaxed by a learned potential and then loosely by DFT, which in a few left the potential's cell as it was.", "In our tests the cohesive energies of 22 transition metals missed by 0.4 eV per atom on average, and a compound carries its elements' errors in proportion.", "The states at the Fermi level are averaged over about 0.1 eV.", "A label such as Nb1 counts that element's sites, in the structure's order.", "The formation energy is relative to bcc Nb, bcc Mo and antiferromagnetic δ-Mn (lower in r²SCAN than its usual form).", "Our list of phases has no other structure of this formula, so none was compared.", "r²SCAN can give a metal moments that are too large, or that the real one lacks, and can choose the wrong order."], "values": {"formation_energy_eV_per_atom": -0.055, "energy_above_hull_meV_per_atom": 39, "cohesive_energy_eV_per_atom": 5.93, "band_gap_eV": 0.0, "states_at_fermi_level_per_eV_per_atom": 0.77, "unenhanced_sommerfeld_coefficient_mJ_per_K2_per_mol_of_atoms": 1.83, "density_g_per_cm3": 8.91, "volume_Å3_per_atom": 16.77, "magnetic_order": "antiferromagnetic", "kind_of_order_is_decided_in_this_method": true, "net_moment_μB_per_formula_unit": 0.0, "dimensions_of_bonding": 3, "is_polar": false, "nearest_neighbours_Å": {"Nb–Mo": 2.74, "Nb–Nb": 2.76, "Nb–Mn": 2.77}, "neighbours": {"Nb1": "7 Mo (2 at 2.79, 4 at 2.80 and 1 at 2.82 Å) and 7 Nb (1 at 2.88, 1 at 3.17 and 5 at 3.22 Å)", "Nb2 and Nb5": "4 Mo at 2.74 to 2.82 Å, 7 Nb (1 at 2.76 to 2.78 and 6 at 3.15 to 3.30 Å) and 3 Mn at 2.77 to 2.82 Å", "Nb3": "8 Nb at 2.76 to 2.88 Å, 2 Mn at 3.19 Å and 4 Mo (1 at 3.23, 1 at 3.24 and 2 at 3.27 Å)", "Nb4": "4 Mo (1 at 2.75, 2 at 2.77 and 1 at 2.81 Å), 9 Nb (3 at 2.81 to 2.86 and 6 at 3.22 to 3.31 Å) and 1 Mn at 2.84 Å", "Nb6": "5 Mo at 2.76 to 2.81 Å, 8 Nb at 2.81 to 3.31 Å and 1 Mn at 2.86 Å", "Mo1": "8 Nb at 2.74 to 2.82 Å, 1 Mn at 3.21 Å and 5 Mo (2 at 3.22, 2 at 3.24 and 1 at 3.27 Å)", "Mo2": "11 Nb (8 at 2.77 to 2.81 and 3 at 3.23 to 3.27 Å) and 3 Mo (2 at 3.24 and 1 at 3.27 Å)", "Mo3": "9 Nb (8 at 2.74 to 2.82 and 1 at 3.24 Å), 1 Mn at 3.20 Å and 4 Mo (2 at 3.22 and 2 at 3.23 Å)", "Mn": "10 Nb at 2.77 to 3.19 Å, 2 Mn at 3.17 Å and 2 Mo at 3.20 and 3.21 Å"}, "lowest_mixture_of_other_formulas": [{"formula": "Nb2Mo", "space_group": "I4/mmm", "share_of_atoms": 0.45, "formation_energy_eV_per_atom": -0.1, "structure_is_from": "Alexandria"}, {"formula": "Nb5Mo3", "space_group": "P4/mmm", "share_of_atoms": 0.4, "formation_energy_eV_per_atom": -0.11, "structure_is_from": "OQMD"}, {"formula": "NbMn2", "space_group": "Ama2", "share_of_atoms": 0.15, "formation_energy_eV_per_atom": -0.037}], "energy_above_that_mixture_meV_per_atom": 39}, "structure": {"cell": {"a": 7.916, "b": 4.545, "c": 9.691, "beta": 105.85}, "sites": [["Nb", "2e", 0.0471, 0.25, 0.3992], ["Nb", "2e", 0.2472, 0.25, 0.9958], ["Nb", "2e", 0.3527, 0.25, 0.2922], ["Nb", "2e", 0.4456, 0.25, 0.599], ["Nb", "2e", 0.656, 0.25, 0.2004], ["Nb", "2e", 0.8563, 0.25, 0.8026], ["Mo", "2e", 0.1539, 0.25, 0.702], ["Mo", "2e", 0.7485, 0.25, 0.5017], ["Mo", "2e", 0.9472, 0.25, 0.0989], ["Mn", "2e", 0.5493, 0.25, 0.9037]], "relaxed_in": "r²SCAN", "before_relaxation": {"source": "a calculated one from the Alexandria database", "space_group": "P2_1/m", "cell": {"a": 7.904, "b": 4.561, "c": 9.661, "beta": 105.81}, "sites": [["Nb", "2e", 0.0451, 0.25, 0.3979], ["Nb", "2e", 0.259, 0.25, 0.9976], ["Nb", "2e", 0.3504, 0.25, 0.2973], ["Nb", "2e", 0.4473, 0.25, 0.6055], ["Nb", "2e", 0.6463, 0.25, 0.1902], ["Nb", "2e", 0.8525, 0.25, 0.8063], ["Mo", "2e", 0.1523, 0.25, 0.7022], ["Mo", "2e", 0.7478, 0.25, 0.4996], ["Mo", "2e", 0.9493, 0.25, 0.0994], ["Mn", "2e", 0.5491, 0.25, 0.9034]]}}, "run_times": {"relaxation_and_ground_state": ["The learned potential PET-OMat, first guess at the structure, which DFT may not use (20 atoms): 11 s on 4 vCPUs (AMD EPYC).", "r²SCAN single point (20 atoms, 32 k-points, spin-polarised): 1.8 min on 4 vCPUs (Intel Xeon).", "r²SCAN single point (20 atoms, 96 k-points, spin-polarised, light settings): 2.5 min on 16 vCPUs (Intel Xeon).", "r²SCAN relaxation, 3 runs (spin-polarised): from 49 s (20 atoms, 270 k-points, 4 steps) to 2.4 min (20 atoms, 120 k-points, 8 steps) on 16 vCPUs, summing to 5.5 min.", "r²SCAN single point, 13 runs (spin-polarised): from 11 s (20 atoms, 96 k-points, light settings) to 2.0 min (40 atoms, 140 k-points) on 16 vCPUs, summing to 8.4 min.", "r²SCAN single point with band energies (40 atoms, 140 k-points, bands at 117 k-points, spin-polarised): 5.7 min on 16 vCPUs (Intel Xeon).", "Together these used 6.0 vCPU-hours."]}}